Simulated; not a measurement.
{"formula": "Mg2VF6", "space_group": "P4_2/mnm", "property": "magnetic ground state among collinear orders", "method": {"name": "r²SCAN+U (U = 1 eV on V)", "program": "dft", "known_error": "On oxides and halides with a U in our tests, it told rightly whether a magnet has a net moment or is an antiferromagnet in 158 of 184, missed measured ordered moments by 0.3 μB on average, and gave an order to 10 of 11 that really have none. Its competing phases and elements may have used one too. Put on one zero, their energies agreed within 0.13 meV per atom in nine of ten, but about one magnetic run in fifty ended in another state."}, "notes": ["The moments are spins alone, and a site's is that within a sphere whose radius is about 0.4 of its atom's shortest bond.", "In our tests on five chlorides and bromides, the gap in r²SCAN with a U was up to 1.5 eV too narrow. We have tested no fluoride, whose gap may be several eV too narrow."], "caution": "Some of these results are doubtful; see the notes after them.", "values": {"magnetic_order": "ferromagnetic", "kind_of_order_is_decided_in_this_method": false, "net_moment_μB_per_formula_unit": 3.0, "magnetisation_T": 0.34, "site_moments_μB": {"V": 2.28}, "list_of_orders": [{"order": "spins opposed in none of the V–V pairs at 4.69 Å and half at 5.72 Å", "energy_meV_per_magnetic_atom": 0.0}, {"order": "spins opposed in none of the V–V pairs at 4.69 Å and all at 5.72 Å", "energy_meV_per_magnetic_atom": 0.0}, {"order": "parallel spins", "energy_meV_per_magnetic_atom": 0}, {"order": "spins opposed in half of the V–V pairs at 4.69 Å and half at 5.72 Å", "energy_meV_per_magnetic_atom": 0.0}, {"order": "spins opposed in all of the V–V pairs at 4.69 Å and half at 5.72 Å", "energy_meV_per_magnetic_atom": 0.2}]}, "structure": {"cell": {"a": 4.692, "c": 9.321}, "sites": [["Mg", "4e", 0, 0, 0.3332], ["V", "2a", 0, 0, 0], ["F", "4f", 0.3116, 0.3116, 0], ["F", "8j", 0.2996, 0.2996, 0.3265]], "relaxed_in": "r²SCAN+U (U = 1 eV on V)", "starting_structure": "a calculated one from the Alexandria database"}, "ground_state": {"method": "r²SCAN+U", "program": "dft", "energy_above_hull_meV_per_atom": 4}, "notes_on_the_results": {"notes": ["By their coarse meshes of k-points, the list's energies can be several meV off.", "The lowest orders that were compared lie within 1 meV per magnetic atom of each other, so in this method the crystal would order only below about 10 K, if at all, unless other pairs of spins couple more strongly.", "The magnetic order is undecided, since the lowest states are too close to rank with confidence. One of them has opposed spins and no net moment, and the values are for another.", "This is the lowest state found from six collinear starts. The list's distances and energies, per V, are from rougher runs with fewer k-points, on the structure relaxed from parallel spins. The gap depends on the order: in r²SCAN+U and on the same k-points, another state, with opposed spins and no net moment, has a gap that is 0.16 eV wider. The list leaves out the state without moments, which lies at +3212."]}}